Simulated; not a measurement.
{"film": "amorphous In–Ga–Zn oxide (In:Ga:Zn = 2:3:1)", "defect": "an oxygen vacancy", "method": "Plane-wave PAW DFT in VASP 6.6.1, with the potentials In_d, Ga_d_GW, Zn, O and H, at 450 eV, in a periodic amorphous cell of about 72 metal atoms, made self-consistent at the one k-point (¼, ¼, ¼). Each run begins with a rough one in PBEsol, which in a charged cell gives a BRMIX warning, as it starts from neutral atoms. Every run is a single point at a structure that r²SCAN relaxed in our DFT code, in a cell that a learned potential had quenched. A defect's structure is a minimum from a search about one site. It needn't be the lowest there, nor its charge the stable one. The cell has one defect for about 100 O, and a uniform background cancels any charge. Its O are matched to the perfect film's by the least movement, which also names any vacant site, and a distance from the defect is from the nearest of that site and its H. r²SCAN and LAK are meta-GGAs, and HSE06 is a screened hybrid. A shift is a core electron's binding energy, as XPS sees it, less its element's mean in the perfect cell. An initial-state shift has no hole, and is that of the depth of r²SCAN's 1s level, for the metals too. A shift with the hole comes from the cost in total energy of taking an electron from one atom's O 1s, In 3d, Ga 2p or Zn 2p shell and out of the cell, while the valence electrons relax, without spin, and the atoms and the other core electrons are held. That cost less the 1s level's depth is set against its mean over eight O, or two atoms of that metal, drawn at random from the perfect cell, and the difference is added to the initial-state shift. A defect's cell is aligned with the perfect one on the levels of the half of the atoms that lie furthest from the defect. The atoms described are any hydroxyl's O, the nearest metal to any H on metal and, where electrons are trapped, the nearby metal or pair of metals whose spheres gain most s electrons in r²SCAN. Beside an H, those must also match the metals that hold the electrons in our DFT code. If that leaves no O or no metal, the most changed one is added, which is that within 4 Å whose 1s level the defect moves most, up or down. In, Ga and Zn count as bonded to O within 2.65, 2.35 and 2.5 Å, and to H within 2.45, 2.2 and 2.25, and H to O within 1.3.", "film's_making": "The film is modelled by 8 cubic, periodic and stoichiometric cells of 174 atoms, with no surface and no hydrogen of their own. A learned potential cooled each from a melt, at 10 K/ps from 1,900 to 700 K, at no pressure. r²SCAN relaxed the cells to zero pressure, though a cube keeps a shear stress of about 1 GPa, and aged them: it put a vacancy (neutral, and +2) or a proton at each O, or a hydride beside each metal atom, relaxed, undid that and relaxed again, and kept any form that was over 0.04 eV lower with no O–O or metal–metal bond. A wider search can still find lower ones. A sputtered or ALD film isn't made so, and its structure may differ.", "known_errors": "An initial-state shift can have the wrong sign beside a defect: in our first 450 or so defects, r²SCAN's hole added 0.4 to 1.0 eV at a hydroxyl, and took 0.3 to 1.0 eV from a metal with trapped electrons, 0.2 ± 0.1 from a hydride's metal and 0.1 ± 0.2 from an O beside a vacancy. Beside a charged defect that was alone, with no free carriers, the shifts would be roughly 0.2 eV higher for each positive charge and lower for each negative one, which can be 100% of them, and that isn't added. The few drawn atoms leave the zero of the shifts with a hole unsure by about 0.04 eV, or 8% of a shift of 0.5 eV. In five defects' cells, a cutoff of 600 eV or four k-points moved r²SCAN's shifts by at most 0.01 eV, or 2% of their mean size. Between gases, such shifts were within about 5% of those of PySCF with all electrons, though each metal had only two or three gases. No larger cell was tried, and no second code has repeated a film.", "lab_check": "Against hydroxyls' measured O 1s shifts in eight crystalline hydroxides and oxyhydroxides, r²SCAN's were 14% (0.16 eV) off on average, mostly too small, which passes our bar of 25%. LAK's and HSE06's were 12% off. In amorphous InGaZnO₄, ZnGa₂O₄ and ZnAl₂O₄, seven separations of O 1s from a metal's line, less the same in that metal's own oxide, were 92% (0.23 eV) off in r²SCAN, which misses that bar, though the sources themselves scatter by 0.1 to 0.3 eV. The shifts of metal–metal bonds in GaSe and InSe had the right sign and were 33% too small, but are too few for a test. No shift at a vacancy or a hydride was checked.", "series": "XPS shifts: oxygen vacancies in amorphous In–Ga–Zn oxide (In:Ga:Zn = 2:3:1)", "cell": {"name": "cell 5, site 104", "atoms_with_no_defect": "In24 Ga36 Zn12 O102", "side_Å": 12.95, "film's_density_g/cm³": 5.81}, "charge": "0", "metals_about_the_vacant_site_in_the_perfect_film": "In2Ga2", "atoms_within_4_Å_of_the_defect_or_described_below,_by_their_numbers_in_this_cell,_xyz_in_Å": "the vacant site: 0.00 0.00 0.00; Ga 48: 1.59 0.31 -0.41; In 6: -1.37 0.90 -0.98; Ga 45: -0.91 -2.36 -0.47; In 5: -0.88 1.13 2.32; O 146: -2.36 -1.07 -0.91; O 118: -1.44 -1.96 1.37; O 131: 2.63 0.38 1.13; O 105: -2.61 0.99 1.12; O 108: 2.60 -1.04 -1.36; O 172: 0.79 -3.05 -0.16; O 96: 2.24 1.86 -1.26; O 137: 0.63 2.43 1.94; O 140: -0.59 3.01 -0.88; O 169: 0.35 -0.23 3.25; O 119: -0.42 -2.26 -2.34; O 87: -0.75 1.07 -3.06; Ga 32: 2.12 0.15 2.89; In 7: 0.80 2.59 -2.54; In 12: -3.37 -1.23 1.04; Zn 65: 0.46 3.72 0.60; In 1: 1.66 -2.85 -2.11", "about_this_form": ["The perfect film here is a lower form of the cell, to which the search for this defect led, though the drawn atoms are the first form's."], "atoms": [{"line": "O 1s of atom 87", "is": "the most changed O within 4 Å", "neighbours_(and_how_many_O_each_metal_has)": "Ga at 1.86 Å (4 O), Zn at 2.15 Å (5 O), In at 2.19 Å (5 O), In at 2.23 Å (6 O)", "from_the_defect_Å": 3.33, "in_the_perfect_film": "Ga at 1.92 Å (5 O), In at 2.13 Å (6 O), In at 2.19 Å (6 O), Zn at 2.36 Å (5 O)", "moved_from_there_Å": 0.19, "initial-state_shift_in_r²SCAN_eV": -0.35, "of_which_the_change_from_the_perfect_film_eV": 0.33, "shift_with_the_hole_eV": {"r²SCAN": -0.59, "LAK": -0.61, "HSE06": -0.61}}, {"line": "Ga 2p of atom 48", "is": "a metal with a share of the trapped electrons", "neighbours": "O at 1.86, 1.88 and 1.94 Å; nearest metal In at 3.07 Å", "from_the_defect_Å": 1.67, "in_the_perfect_film": "O at 1.82, 1.84, 1.87 and 1.88 Å; nearest metal Zn at 3.13 Å", "moved_from_there_Å": 0.24, "s_electrons_gained_in_r²SCAN": 0.08, "initial-state_shift_in_r²SCAN_eV": -0.33, "of_which_the_change_from_the_perfect_film_eV": 0.1, "shift_with_the_hole_eV": {"r²SCAN": -1.04, "LAK": -1.11, "HSE06": -1.07}}, {"line": "In 3d of atom 6", "is": "a metal with a share of the trapped electrons", "neighbours": "O at 2.19, 2.20, 2.26, 2.28 and 2.44 Å; nearest metal Ga at 3.07 Å", "from_the_defect_Å": 1.91, "in_the_perfect_film": "O at 2.13, 2.15, 2.17, 2.22, 2.22 and 2.27 Å; nearest metal Ga at 3.04 Å", "moved_from_there_Å": 0.42, "s_electrons_gained_in_r²SCAN": 0.07, "initial-state_shift_in_r²SCAN_eV": 0.26, "of_which_the_change_from_the_perfect_film_eV": 0.46, "shift_with_the_hole_eV": {"r²SCAN": -0.24, "LAK": -0.25, "HSE06": -0.29}}], "other_atoms_within_4_Å": {"columns": "the atom (and its neighbours), its distance from the defect in Å, its initial-state shift in r²SCAN, and the change in that from the perfect film, in eV", "rows": ["Ga 45 (5 O) 2.58 -0.03 0.11", "In 5 (4 O, was 5 O) 2.72 0.13 0.25", "O 146 (In3Ga) 2.74 0.15 0.19", "O 118 (InGa2) 2.79 0.38 0.05", "O 131 (Ga2Zn) 2.89 -0.47 -0.08", "O 105 (In3Ga) 3.01 0.66 0.17", "O 108 (InGa2) 3.11 -0.27 -0.15", "O 172 (In2Ga) 3.15 -0.45 0.11", "O 96 (InGaZn) 3.17 -0.66 -0.18", "O 137 (InZn2) 3.17 -0.58 0.23", "O 140 (In3Zn) 3.19 -0.24 -0.06", "O 169 (In2Ga) 3.28 -0.33 0.17", "O 119 (InGaZn, was In2GaZn) 3.28 -0.62 0.04", "Ga 32 (4 O) 3.58 -0.54 0.03", "In 7 (6 O) 3.72 -0.18 -0.05", "In 12 (6 O) 3.73 0.12 0.01", "Zn 65 (4 O) 3.79 -0.24 0.04", "In 1 (6 O) 3.91 -0.10 -0.02"]}, "initial-state_shifts_in_r²SCAN_of_the_cell's_101_O": {"mean_change_from_the_perfect_film_of_the_12_within_4_Å_eV": 0.07, "greatest_eV": {"here": 0.89, "at_the_same_sites_in_the_perfect_film": 0.94}, "number_over_+0.8_eV": {"here": 2, "at_the_same_sites_in_the_perfect_film": 1}}, "mean_seconds_for_one_hole_on_16_vCPUs,_with_the_last_two_starting_from_r²SCAN's_orbitals": {"the start in PBEsol": 262, "r²SCAN": 450, "LAK": 558, "HSE06": 3186}, "run_times": ["r²SCAN ground state, with core levels and field gradients, in VASP, 2 runs (173 to 174 atoms): 592 to 653 s each on 16 vCPUs (AMD EPYC, Intel Xeon).", "single points with a core hole in r²SCAN, then LAK, then HSE06, in VASP, 3 runs (173 atoms): 4,135 to 4,982 s each on 16 vCPUs (AMD EPYC).", "LAK ground state, with core levels and field gradients, in VASP (173 atoms): 869 s on 16 vCPUs (Intel Xeon).", "HSE06 ground state, with core levels and field gradients, in VASP (173 atoms): 3,092 s on 16 vCPUs (AMD EPYC)."]}